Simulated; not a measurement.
{"formula": "Hf2ZrFe9", "space_group": "R-3m", "property": "relaxed structure and formation energy", "method": {"name": "r²SCAN", "program": "dft", "known_error": "On magnetic metals in our tests, it missed measured formation enthalpies by 0.08 eV per atom and volumes by 2% on average. Its competing phases and elements may have used any of our builds. Put on one zero, their energies agreed within 0.13 meV per atom in nine of ten, but about one magnetic run in fifty ended in another state."}, "notes": ["A learned potential took the relaxation's first steps, and DFT finished it. No distortion of lower symmetry was looked for, except any that an order of spins or orbitals brings, so the crystal may be unstable against one.", "The values with spin–orbit coupling rest on a further run, with no atom moved and the spins started along c. All the others leave it out.", "The hull is built from a list of measured and predicted phases of these elements, in the same method. Most of those were relaxed by a learned potential and then loosely by DFT, which in a few left the potential's cell as it was.", "In our tests the cohesive energies of 22 transition metals missed by 0.4 eV per atom on average, and a compound carries its elements' errors in proportion.", "The states at the Fermi level are averaged over about 0.1 eV.", "A label such as Fe1 counts that element's sites, in the structure's order.", "The formation energy is relative to hcp Hf, ω-Zr (lower in r²SCAN than its usual form) and ferromagnetic bcc Fe.", "Our list of phases has no other structure of this formula, so none was compared.", "r²SCAN puts the magnetic metals Cr, Fe and Co too low in energy beside many of their compounds, so one that has been made can seem unstable, most of all where that element is among its competing phases. In our tests, the formation energies of CoSb, Co₂P, Zr₂Co, HfCo₂, FeGe, FeSi and Cr₃Si lay about 0.1 to 0.2 eV per atom above measured ones, but those of Pt's alloys with Cr or Fe (CrPt₃, FePt, FePt₃ and Fe₃Pt) lay about as far below.", "r²SCAN can give a metal moments that are too large, or that the real one lacks, and can choose the wrong order."], "values": {"formation_energy_eV_per_atom": -0.159, "energy_above_hull_meV_per_atom": 25, "cohesive_energy_eV_per_atom": 5.19, "band_gap_eV": 0.0, "states_at_fermi_level_per_eV_per_atom": 0.39, "unenhanced_sommerfeld_coefficient_mJ_per_K2_per_mol_of_atoms": 0.93, "density_g_per_cm3": 9.37, "volume_Å3_per_atom": 14.04, "magnetic_order": "ferrimagnetic", "kind_of_order_is_decided_in_this_method": true, "net_moment_μB_per_formula_unit": 18.04, "formation_energy_with_spin_orbit_eV_per_atom": -0.162, "band_gap_with_spin_orbit_eV": 0.0, "states_at_fermi_level_with_spin_orbit_per_eV_per_atom": 0.41, "dimensions_of_bonding": 3, "is_polar": false, "nearest_neighbours_Å": {"Fe–Fe": 2.44, "Hf–Fe": 2.84, "Zr–Fe": 2.86}, "neighbours": {"Hf": "12 Fe (6 at 2.84, 3 at 2.91 and 3 at 2.93 Å), 3 Hf at 3.09 Å and 1 Zr at 3.39 Å", "Zr": "18 Fe (6 at 2.86 and 12 at 3.18 Å) and 2 Hf at 3.39 Å", "Fe1": "6 Fe at 2.44 Å and 6 Hf at 2.91 Å [icosahedron]", "Fe2": "9 Fe (3 at 2.45, 3 at 2.47 and 3 at 2.86 Å) and 3 Zr at 2.86 Å", "Fe3": "7 Fe at 2.44 to 2.49 Å, 3 Hf (2 at 2.84 and 1 at 2.93 Å) and 2 Zr at 3.18 Å [icosahedron]"}, "lowest_mixture_of_other_formulas": [{"formula": "HfFe2", "space_group": "Fd-3m", "share_of_atoms": 0.5, "formation_energy_eV_per_atom": -0.256, "structure_is_from": "the Materials Project"}, {"formula": "ZrFe5", "space_group": "F-43m", "share_of_atoms": 0.5, "formation_energy_eV_per_atom": -0.113, "structure_is_by_analogy": true}], "energy_above_that_mixture_meV_per_atom": 25}, "structure": {"cell": {"a": 4.946, "c": 23.863}, "sites": [["Hf", "6c", 0, 0, 0.1422], ["Zr", "3a", 0, 0, 0], ["Fe", "3b", 0, 0, 0.5], ["Fe", "6c", 0, 0, 0.3331], ["Fe", "18h", 0.1656, 0.8344, 0.2495]], "relaxed_in": "r²SCAN", "before_relaxation": {"source": "a calculated one from the Alexandria database", "space_group": "R-3m", "cell": {"a": 4.9, "c": 23.836}, "sites": [["Hf", "6c", 0, 0, 0.1418], ["Zr", "3a", 0, 0, 0], ["Fe", "3b", 0, 0, 0.5], ["Fe", "6c", 0, 0, 0.3332], ["Fe", "18h", 0.165, 0.835, 0.2491]]}}, "notes_on_the_results": {"notes": ["The relaxed crystal is itself among the listed phases, one from Alexandria."]}, "run_times": {"relaxation_and_ground_state": ["The learned potential PET-OMat, first guess at the structure, which DFT may not use (12 atoms): 8 s on 4 vCPUs (Intel Xeon).", "r²SCAN single point, 4 runs (12 atoms, spin-polarised): from 33 s (64 k-points) to 95 s (256 k-points, light settings) on 4 vCPUs, summing to 4.2 min.", "r²SCAN single point (24 atoms, 128 k-points, spin-polarised, light settings): 2.2 min on one H100 GPU.", "r²SCAN single point (24 atoms, 128 k-points, spin-polarised, light settings): 2.5 min on 16 vCPUs (Intel Xeon).", "r²SCAN relaxation (12 atoms, 256 k-points, spin-polarised, 6 steps): 1.7 min on 4 vCPUs (Intel Xeon Platinum 8259CL).", "r²SCAN relaxation (24 atoms, 128 k-points, spin-polarised, 5 steps): 73 s on 16 vCPUs (AMD EPYC).", "r²SCAN relaxation (12 atoms, 256 k-points, spin-polarised, 6 steps): 4 s on one H100 GPU.", "r²SCAN single point, 17 runs: from 10 s (12 atoms, 256 k-points, light settings) to 6.8 min (24 atoms, 338 k-points, spin-polarised) on 4 vCPUs, summing to 18 min.", "r²SCAN single point (24 atoms, 128 k-points, spin-polarised, light settings): 25 s on 16 vCPUs (AMD EPYC).", "r²SCAN single point, with its SCF unconverged (24 atoms, 128 k-points, spin-polarised, light settings): 7.6 min on 4 vCPUs (Intel Xeon Platinum 8375C).", "r²SCAN single point with band energies (12 atoms, 500 k-points, bands at 150 k-points, spin-polarised): 19 s on 16 vCPUs (AMD EPYC).", "r²SCAN single point with density of states (12 atoms, 108 k-points, 864-point k-mesh for the density of states, spin-polarised): 37 s on 4 vCPUs (Intel Xeon 6975P-C).", "r²SCAN+SOC single point with density of states (12 atoms, 108 k-points, 864-point k-mesh for the density of states): 2.5 min on 16 vCPUs (AMD EPYC).", "Together these used 4.0 vCPU-hours and 2.3 min of an H100."]}}